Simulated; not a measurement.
{"step": "MoO2Cl2* + H* → MoO2Cl* + HCl*", "covered_by": "H*, 12 in the cell, or 10.7 a nm²", "face": "Mo(110)", "about": "Part of a network of reactions for the thermal atomic layer deposition of Mo on itself. The slab was cut from the crystal at rev-vdW-DF2's lattice (a = 3.149 Å), and is 6.7 Å thick, with its lowest 50% of atoms held. In rev-vdW-DF2's tests of this slab with Cl, CO and an adatom, a finer k-mesh than the energies' moved an energy of adsorption by up to 0.03 eV (1.5%), a wider cell (where the site was the same) by 0.02 eV (0.8%), and more held layers by 0.02 eV (0.9%), where the percentages are of those energies' mean size. ", "method": "Plane-wave PAW DFT in our DFT code. rev-vdW-DF2 made the structures and vibrations, from starts that learned potentials proposed, and r²SCAN+rVV10, optB88-vdW and RPBE are single points on those structures. optB88-vdW is close kin to rev-vdW-DF2, so their agreement shows little. RPBE has no dispersion, so it binds large fragments too weakly, to the slab and to each other. A star marks what is adsorbed. Energies are electronic, with no zero-point energy unless they say so. PET-MAD ran with D3 dispersion. The slab is Mo64, with its lowest 32 atoms held, in a cell of 1.12 nm² by 25 Å, with a dipole correction. Its k-mesh is 2×2 shifted for structures and 3×3 for energies, which are extrapolated from a Gaussian smearing of 0.2 eV. Each energy had a search for lower electronic states. rev-vdW-DF2's also tested for a magnet, and the other methods have spin only where it found one. In a bond or a structure the slab's atoms are marked (s) and the layer's (l), and z is from the slab's highest atom under the layer alone. Atoms count as bonded within 1.22 times the sum of their covalent radii plus 0.1 Å, and hollows of different stacking aren't told apart. Wavenumbers are with the slab held still, so by the reduced mass the stretch of a bond to one of its atoms is too low, by up to about half where that atom is much the lighter. The layer is held still too, so the stretch of a heavy atom's bond to one of its light atoms can be several times too low. The layer's copies are spectators, and whatever the equation names is added to them. Every structure has that same count, which stay whole on the slab but are arranged anew, and its energy is taken against the layer alone, as its own search arranged it, which needn't be the lowest way. What is added can squeeze the spectators into the rest of a small cell, which can cost more than on a wide face at this coverage. Only a metal atom that is added, bare or in a complex, may bond to spectators, and not if one of its ligands is their like. Any other bond to one counts as another species, and so as another step. Whether such a layer would form, or last at a process's temperature, isn't tested here. Each reactant and product is at its lowest found, in a cell of its own with the whole layer. But MoO2Cl2* was sought by landing the free molecule, so a lower form may lie behind a barrier. A path may pass through such a form, and the values still count from the given one.", "the_layer_alone_in_rev-vdW-DF2": {"copies_by_their_bonds": {"H to 3 Mo": 12}}, "search": "The learned potential PET-MAD began 36 scans and 80 guesses with the bonds half made, tried tops in 32 further arrangements of the spectators, and refined the lowest. DFT tried 3 of its lowest paths, and a lower one may exist. Moves between sites, of the spectators too, are taken to be faster than the step.", "known_errors": ["Against 15 barriers of small molecules on Ru, Rh, Ir and NiAl, derived from measurements (three are those of functionals that match molecular beams, one of them RPBE), the mean absolute error was 0.41 eV (46% of the mean size) in rev-vdW-DF2, 0.50 (55%) in r²SCAN+rVV10, 0.35 (39%) in optB88-vdW and 0.16 (18%) in RPBE. On average rev-vdW-DF2 put the 7 from the gas 0.56 eV (77%) too low, the 5 splittings on the surface 0.29 eV (31%) too low and the 3 recombinations 0.28 eV (22%) too high. In rev-vdW-DF2, 29 differences between them of over 0.2 eV (0.87 on average) were 58% off, and 86% had the right sign. So rev-vdW-DF2 missed our pass mark (0.2 eV and 25%, with differences under 50% off and 85% right in sign). RPBE met it. Trends between faces are barely tested. No measured case had a halogen, a precursor or a large ligand, or was on Mo or a silicide.", "In all 26 whole reactions that were checked against tabulated enthalpies (of metal halides, carbonyls and RuO₄), all four methods put the way from the gaseous precursor to the film too far uphill, by a mean 1.6 to 1.9 eV a molecule (47% to 57% of the mean size). Their spread doesn't show this error, and how it's shared among the steps is unknown.", "That check is of clean faces. Among spectators only two values were checked, water's binding among O on Ru and CO's barrier to burning among O on Rh (with 0.44 of a layer, against the measured 0.5), and the mean absolute error was 0.18 eV (20% of the mean size) in rev-vdW-DF2, 0.33 (37%) in r²SCAN+rVV10, 0.18 (21%) in optB88-vdW and 0.27 (30%) in RPBE. These are too few for a pass.", "A lower arrangement may exist. A fragment that is no step's reactant has seldom had such a start.", "Of 161 random states and tops on covered faces, a search twice as long from another seed found one lower by over 0.1 eV for 29 (18%), by 1.12 eV at most, and only a higher one for 25. It found one for 1 of the 2 that had none.", "In 14 random cases with no spin in the narrower cells, VASP's r²SCAN+rVV10 gave the saddles' heights over their two ends within 0.008 eV of this program's on average (1.0% of their mean size), and 0.04 eV at worst."], "outcome": "On the lowest proposed path DFT couldn't converge this step's saddle, so the barrier is only an estimate, which may be too high or too low. The top is no stationary point: DFT relaxed it with its reacting coordinates held where PET-MAD's path was highest, and with springs on any other bond within the adsorbate that was about to part. ", "in_rev-vdW-DF2": {"apart": {"MoO2Cl2*": "Mo to 4 Mo; Cl to 2 Mo; Cl to 1 Mo; O to 3 Mo; O to 2 Mo", "H*": "H to 3 Mo"}, "at_the_top": {"bonds_to_the_slab_Å": {"Mo1–Mo(s)": [2.52, 2.53, 2.75], "Cl3–Mo(s)": [2.53, 2.77], "O4–Mo(s)": [2.1, 2.15], "O5–Mo(s)": [2.1, 2.11]}, "own_bonds_Å": {"Mo1–Cl3": 2.62, "Mo1–O4": 1.92, "Mo1–O5": 1.94, "Cl2–H6": 1.29}, "bader_charge_e": -1.67, "bader_charges_e": {"Mo1": 1.03, "Cl2": -0.31, "Cl3": -0.57, "O4": -1.05, "O5": -1.04, "H6": 0.27}, "work_function_eV": {"the_layer_alone": 4.84, "with_it": 4.96}, "wavenumbers_cm-1": "215i 197i 7i 21 57 86 93 121 137 207 237 259 294 396 415 550 582 2785", "to_the_nearest_spectators_Å": ["H6–H(l) 1.91", "O5–H(l) 2.38", "O4–H(l) 2.40"]}}, "notes": ["The clean face's top is no saddle."], "doubts": ["Some of these results are doubtful; see the notes after them."], "notes_on_the_results": {"doubts": ["On PET-MAD 7 of 56 starts of MoO2Cl2* broke up, so it may split where it reaches the slab, as most of those starts put it in a ready hole in the layer. Its state is only the lowest that stayed whole.", "On PET-MAD 51 of 64 starts of MoO2Cl2* on the clean face broke up, so it may split as it lands. Its state is only the lowest that stayed whole."]}, "run_times": ["a search for a fragment's layers with the learned potential PET-MAD (90 atoms): 822 s on 16 vCPUs (AMD EPYC).", "anneals by molecular dynamics, and relaxations with a learned potential, and not DFT (76 atoms): 95 s on one shared H100.", "relaxations with a learned potential, and not DFT (76 atoms): 1 s on one shared H100.", "rev-vdW-DF2 relaxation of a slab in our DFT code, 4 runs (76 atoms): 32 to 35 s each on 16 vCPUs (AMD EPYC).", "rev-vdW-DF2 single point on a slab in our DFT code, with a search for lower electronic states, 4 runs (76 to 82 atoms): 19 to 320 s each on 16 vCPUs (AMD EPYC).", "a search for a fragment's poses with the learned potential PET-MAD (69 atoms): 303 s on 16 vCPUs (AMD EPYC).", "a search for a step's saddles with the learned potential PET-MAD, 2 runs (70 to 82 atoms): 1,045 to 3,106 s each on 16 vCPUs (AMD EPYC).", "a search for a fragment's poses among spectators with the learned potential PET-MAD (81 atoms): 393 s on 16 vCPUs (AMD EPYC).", "rev-vdW-DF2 search for a saddle and its ends in our DFT code, with the learned potential PET-MAD choosing the steps (82 atoms): 1,667 s on 16 vCPUs (AMD EPYC).", "r²SCAN+rVV10 single point on a slab in our DFT code, with a search for lower electronic states, 2 runs (76 to 82 atoms): 164 to 177 s each on 16 vCPUs (AMD EPYC).", "optB88-vdW single point on a slab in our DFT code, with a search for lower electronic states, 2 runs (76 to 82 atoms): 36 to 62 s each on 16 vCPUs (AMD EPYC).", "RPBE single point on a slab in our DFT code, with a search for lower electronic states, 2 runs (76 to 82 atoms): 33 to 35 s each on 16 vCPUs (AMD EPYC).", "rev-vdW-DF2 force constants of an adsorbate by finite differences in our DFT code (82 atoms): 396 s on 16 vCPUs (AMD EPYC)."]}